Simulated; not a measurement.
{"material": "amorphous La₀.₇Si₀.₃O₁.₂N₀.₃ on GaN", "family": "amorphous insulators on GaN and silicon carbide", "design": {"channel": "GaN", "host": "La", "guest": "Si", "share": 0.3, "nitrogen": 0.2}, "what": "one cell of amorphous La₀.₇Si₀.₃O₁.₂N₀.₃", "formula": "La28N12O48Si12", "method": "Quenched from the melt with the learned potential PET-MAD, which also gave the vibrations, and relaxed with its cell in r²SCAN (our DFT code). The gap with vibrations is from one snapshot, so its difference from the gap at rest is noisy. A gap is at Γ. It passes over one filled level for every 20 anions, and up to as many empty ones that are spread over fewer than ten atoms. The optical permittivity is from r²SCAN in VASP.", "check_against_measurements": {"summary": "Barriers for holes were compared with 18 photoemission values from three groups, mostly of simple oxides on GaN. A change of insulator within one group's values was 0.63 eV off, against 1.03 eV for predicting no change, but among the metal oxides alone it was hardly better than predicting no change. Barriers for electrons failed the same check (1.6 eV off, no better than no change), and oxynitrides, the interface's own dipole and the other properties are unchecked.", "properties": {"barrier for holes": {"bar": "missed, with an error in a change of 0.63 eV, where 0.5 was allowed and predicting no change gives 1.03", "least_change_taken_as_resolved": "0.65 eV"}}, "failed": {"barrier for electrons": "an error in a change of 1.63 eV, against a bar of 0.50 and 1.60 for predicting no change"}}, "known_limit": "Against 12 measured cases on GaN and SiC, ten of this method's conduction edges were within about 0.8 eV, as often high as low. MgO's was about 3 eV too low, and that of an oxide of Al and Ti 1.5 eV too high. So a change in the barrier for electrons between insulators was no better than predicting none.", "caveats": ["By our own rule, a cell is partly crystallised if its cations' strongest Bragg peak is over half a perfect crystal's. Glassy ones have 0.15 to 0.4 of it, and some lie between.", "The hybrid's gaps of these glasses can miss those of real films by about 2 eV either way. Silica's is 9.9 eV against a measured 8.9 (Afanas'ev and Stesmans, 2000), and MgO's barriers on GaN are 2.3 eV for holes and 0.1 for electrons, against a measured 1.2 and 2.8 (Supardan and colleagues, 2019)."], "quench_ps": 14.4, "partly_crystallised": false, "density_g_cm3": 5.524, "optical_permittivity_zz": 4.174, "gap_ev": {"r2scan": 3.498, "hse06": 4.394, "dielectric_dependent_pbe0": 5.05, "dielectric_dependent_pbe0_with_vibrations": 4.82}, "cations": {"La": {"anions_around": 6.929, "median_bond_angstrom": 2.527}, "Si": {"anions_around": 4.0, "median_bond_angstrom": 1.658}}, "largest_force_left_ev_angstrom": 0.04, "structure_from_learned_potential": {"lattice_angstrom": [[11.58, 0.0, 0.0], [0.0, 11.58, 0.0], [0.0, 0.0, 11.58]], "sites_fractional": [["La", 0.621, 0.0191, 0.5903], ["O", 0.0097, 0.4946, 0.4896], ["N", 0.8493, 0.0692, 0.6262], ["Si", 0.5853, 0.2766, 0.4998], ["La", 0.4374, 0.3138, 0.2245], ["La", 0.3529, 0.0565, 0.409], ["Si", 0.6452, 0.272, 0.0634], ["La", 0.4101, 0.7868, 0.9974], ["O", 0.9047, 0.5791, 0.865], ["N", 0.6404, 0.3202, 0.9241], ["O", 0.2635, 0.6601, 0.0834], ["La", 0.8732, 0.8751, 0.7138], ["O", 0.6846, 0.584, 0.803], ["Si", 0.6019, 0.9358, 0.8494], ["N", 0.7662, 0.1999, 0.1124], ["La", 0.189, 0.3153, 0.0221], ["La", 0.5257, 0.8212, 0.3807], ["N", 0.9536, 0.2537, 0.4995], ["La", 0.1113, 0.6619, 0.8985], ["Si", 0.8182, 0.5713, 0.7555], ["O", 0.061, 0.7698, 0.7448], ["O", 0.6908, 0.8673, 0.4886], ["Si", 0.9113, 0.5276, 0.3895], ["O", 0.7749, 0.492, 0.4083], ["Si", 0.163, 0.9925, 0.9257], ["La", 0.5114, 0.4784, 0.8891], ["O", 0.2848, 0.387, 0.4638], ["O", 0.5375, 0.6238, 0.4341], ["La", 0.7289, 0.2608, 0.7435], ["La", 0.645, 0.5407, 0.5746], ["La", 0.6525, 0.0176, 0.1634], ["O", 0.6034, 0.9066, 0.9918], ["Si", 0.9497, 0.8907, 0.0418], ["O", 0.8799, 0.9426, 0.1548], ["La", 0.0556, 0.6947, 0.5572], ["La", 0.8502, 0.8566, 0.3648], ["O", 0.1562, 0.1286, 0.391], ["La", 0.0626, 0.0609, 0.5599], ["O", 0.6794, 0.8393, 0.7835], ["N", 0.581, 0.3535, 0.6241], ["La", 0.7332, 0.7222, 0.9691], ["N", 0.6315, 0.0718, 0.806], ["O", 0.6613, 0.7934, 0.2331], ["O", 0.3604, 0.4445, 0.0666], ["O", 0.2478, 0.2476, 0.2017], ["Si", 0.847, 0.151, 0.5026], ["La", 0.3576, 0.3146, 0.6443], ["O", 0.8437, 0.6682, 0.6575], ["O", 0.6351, 0.3865, 0.1555], ["N", 0.0549, 0.9907, 0.0211], ["O", 0.4286, 0.5813, 0.2322], ["O", 0.862, 0.9041, 0.9316], ["La", 0.3118, 0.8761, 0.6929], ["O", 0.1809, 0.5233, 0.7275], ["O", 0.549, 0.6464, 0.0121], ["La", 0.6424, 0.5857, 0.2297], ["La", 0.0136, 0.3714, 0.6687], ["O", 0.4134, 0.5203, 0.6753], ["O", 0.3222, 0.8767, 0.3038], ["O", 0.1883, 0.7033, 0.3771], ["O", 0.2801, 0.6854, 0.6021], ["N", 0.9293, 0.6679, 0.3603], ["O", 0.0723, 0.4955, 0.0289], ["O", 0.9134, 0.2949, 0.8515], ["O", 0.4745, 0.1864, 0.5076], ["O", 0.4633, 0.9037, 0.8278], ["La", 0.4596, 0.1539, 0.9035], ["O", 0.0138, 0.2381, 0.0919], ["La", 0.1215, 0.3328, 0.3633], ["La", 0.7777, 0.3012, 0.3075], ["O", 0.0881, 0.882, 0.2868], ["La", 0.3418, 0.5707, 0.4271], ["N", 0.5267, 0.185, 0.0978], ["La", 0.0467, 0.0762, 0.2241], ["O", 0.1285, 0.0068, 0.7774], ["O", 0.3279, 0.6716, 0.8268], ["O", 0.2236, 0.5005, 0.2445], ["La", 0.8936, 0.1342, 0.9617], ["O", 0.203, 0.906, 0.4921], ["O", 0.9909, 0.7575, 0.05], ["Si", 0.1993, 0.8437, 0.3635], ["O", 0.9498, 0.4444, 0.2762], ["O", 0.2372, 0.8742, 0.9254], ["O", 0.9647, 0.8678, 0.5323], ["N", 0.1526, 0.2284, 0.689], ["Si", 0.3181, 0.5499, 0.1502], ["O", 0.529, 0.0181, 0.314], ["N", 0.7072, 0.1968, 0.4829], ["La", 0.8889, 0.4282, 0.0222], ["O", 0.5732, 0.3534, 0.381], ["O", 0.381, 0.3256, 0.8465], ["La", 0.0617, 0.6417, 0.2066], ["O", 0.3354, 0.0922, 0.7127], ["O", 0.8788, 0.0771, 0.3763], ["N", 0.2314, 0.1251, 0.923], ["Si", 0.3007, 0.596, 0.7102], ["O", 0.7907, 0.5837, 0.0986], ["O", 0.8173, 0.4487, 0.6855], ["Si", 0.2126, 0.131, 0.7742], ["O", 0.4424, 0.9251, 0.5442]]}, "structure_after_r2scan": {"lattice_angstrom": [[11.622, -0.054, 0.104], [-0.054, 11.89, -0.093], [0.104, -0.093, 11.233]], "sites_fractional": [["La", 0.5899, 0.0443, 0.5706], ["O", 0.0046, 0.4961, 0.5133], ["N", 0.8314, 0.0936, 0.5985], ["Si", 0.5833, 0.2781, 0.4664], ["La", 0.4394, 0.3157, 0.2322], ["La", 0.339, 0.0517, 0.3985], ["Si", 0.6443, 0.2708, 0.0548], ["La", 0.4095, 0.7899, 0.0158], ["O", 0.9673, 0.5601, 0.8028], ["N", 0.6349, 0.3008, 0.9076], ["O", 0.2579, 0.6602, 0.0881], ["La", 0.8011, 0.8876, 0.6966], ["O", 0.7514, 0.5761, 0.8722], ["Si", 0.5906, 0.9287, 0.8629], ["N", 0.7697, 0.2138, 0.1028], ["La", 0.1919, 0.3184, 0.0241], ["La", 0.5132, 0.8126, 0.3972], ["N", 0.9381, 0.2268, 0.4127], ["La", 0.1323, 0.662, 0.8994], ["Si", 0.8354, 0.5716, 0.7542], ["O", 0.1296, 0.7656, 0.7357], ["O", 0.6773, 0.8764, 0.5123], ["Si", 0.9179, 0.5315, 0.4049], ["O", 0.7825, 0.4932, 0.4147], ["Si", 0.1659, 0.9963, 0.9282], ["La", 0.5184, 0.4707, 0.9183], ["O", 0.2737, 0.3935, 0.4752], ["O", 0.5408, 0.6208, 0.4408], ["La", 0.7397, 0.2533, 0.7313], ["La", 0.6386, 0.5174, 0.5708], ["La", 0.6589, 0.0373, 0.1885], ["O", 0.5988, 0.9226, 0.0132], ["Si", 0.9501, 0.8872, 0.021], ["O", 0.8628, 0.9196, 0.1347], ["La", 0.0416, 0.7086, 0.5684], ["La", 0.8323, 0.8365, 0.3628], ["O", 0.1494, 0.1146, 0.3877], ["La", 0.0433, 0.0584, 0.5625], ["O", 0.6496, 0.8101, 0.8212], ["N", 0.5834, 0.3164, 0.6122], ["La", 0.7302, 0.7443, 0.0095], ["N", 0.6394, 0.0429, 0.788], ["O", 0.6612, 0.7766, 0.2504], ["O", 0.3594, 0.4515, 0.0701], ["O", 0.2561, 0.2568, 0.2065], ["Si", 0.8261, 0.1393, 0.4551], ["La", 0.3603, 0.3228, 0.6499], ["O", 0.8252, 0.6744, 0.6634], ["O", 0.6245, 0.3976, 0.1248], ["N", 0.0479, 0.9941, 0.0167], ["O", 0.419, 0.5925, 0.24], ["O", 0.8708, 0.8927, 0.9022], ["La", 0.3033, 0.8692, 0.7022], ["O", 0.2243, 0.5141, 0.7276], ["O", 0.5511, 0.6501, 0.0321], ["La", 0.6331, 0.5766, 0.2408], ["La", 0.0372, 0.3931, 0.6906], ["O", 0.4532, 0.517, 0.7029], ["O", 0.3121, 0.8703, 0.302], ["O", 0.1821, 0.7029, 0.3886], ["O", 0.3337, 0.6822, 0.6095], ["N", 0.9332, 0.668, 0.3768], ["O", 0.0691, 0.4936, 0.0209], ["O", 0.9232, 0.3015, 0.8455], ["O", 0.4583, 0.2115, 0.4445], ["O", 0.4497, 0.918, 0.8509], ["La", 0.4634, 0.1504, 0.9006], ["O", 0.0197, 0.2344, 0.1077], ["La", 0.1222, 0.3267, 0.3559], ["La", 0.8053, 0.3227, 0.285], ["O", 0.0767, 0.8725, 0.2899], ["La", 0.3296, 0.5699, 0.4318], ["N", 0.5302, 0.1868, 0.1049], ["La", 0.0219, 0.0655, 0.2349], ["O", 0.1424, 0.0084, 0.7704], ["O", 0.3476, 0.6722, 0.8436], ["O", 0.2149, 0.5026, 0.2472], ["La", 0.9074, 0.1471, 0.964], ["O", 0.1875, 0.9023, 0.4993], ["O", 0.9944, 0.7578, 0.0342], ["Si", 0.1889, 0.8391, 0.3668], ["O", 0.9681, 0.4562, 0.288], ["O", 0.2373, 0.8806, 0.9376], ["O", 0.944, 0.8742, 0.548], ["N", 0.1495, 0.2295, 0.6901], ["Si", 0.3125, 0.5538, 0.1555], ["O", 0.5257, 0.9979, 0.3257], ["N", 0.6922, 0.1921, 0.4184], ["La", 0.8789, 0.4545, 0.9969], ["O", 0.5801, 0.3888, 0.3798], ["O", 0.3809, 0.3236, 0.8608], ["La", 0.052, 0.6407, 0.2055], ["O", 0.3464, 0.1142, 0.7076], ["O", 0.8407, 0.0369, 0.3485], ["N", 0.232, 0.1274, 0.925], ["Si", 0.3391, 0.5964, 0.7216], ["O", 0.8081, 0.5885, 0.1243], ["O", 0.8063, 0.4512, 0.6856], ["Si", 0.218, 0.1347, 0.7711], ["O", 0.428, 0.9351, 0.5452]]}, "run_times": ["r²SCAN and HSE06 on the channel's crystal in our DFT code (4 atoms): 11 s on 16 vCPUs (Intel Xeon).", "melt, quench and vibrations of the glass with PET-MAD, 6 runs (100 atoms): 1,238 to 1,759 s each on 4 vCPUs (AMD EPYC).", "r²SCAN relaxation of the glass in our DFT code, 6 runs (100 atoms): 263 to 801 s each on 16 vCPUs (Intel Xeon).", "levels of the glass in our DFT code, once with HSE06 and twice with dielectric-dependent PBE0, 6 runs (100 atoms): 248 to 489 s each on 16 vCPUs (AMD EPYC, Intel Xeon).", "melt and quench of the insulator on the channel with PET-MAD, 10 runs (276 atoms): 1,114 to 1,629 s each on 16 vCPUs (AMD EPYC).", "r²SCAN relaxation of the stack in our DFT code, 10 runs (366 atoms): 523 to 2,220 s each on 16 vCPUs (Intel Xeon)."]}